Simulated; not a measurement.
{"formula": "VPd2Au", "space_group": "Pmmm", "property": "altermagnetism and spin splitting", "method": {"name": "r²SCAN", "program": "dft", "known_error": "Its classing of a given order agreed with a second analysis for all 137 antiferromagnets in our tests, so it is as sure as the calculated order and structure."}, "notes": ["The values leave out spin–orbit coupling.", "The remaining notes are on the crystal's structure and ground state.", "r²SCAN can give a metal moments that are too large, or that the real one lacks, and can choose the wrong order."], "structure": {"cell": {"a": 2.842, "b": 3.806, "c": 5.662}, "sites": [["V", "1a", 0, 0, 0], ["Pd", "2t", 0.5, 0.5, 0.2362], ["Au", "1c", 0, 0, 0.5]], "relaxed_in": "r²SCAN", "starting_structure": "a calculated one from the Alexandria database"}, "values": {"is_altermagnet": false, "largest_spin_moment_within_a_sphere_μB": 1.86}, "ground_state": {"method": "r²SCAN", "program": "dft", "energy_above_hull_meV_per_atom": 0, "magnetic_order": "antiferromagnetic"}, "notes_on_the_results": {"notes": ["In the calculated order, spins are opposed in all of the V–V pairs at 2.84 Å and in all at 3.81 Å. The real crystal's pattern can be another.", "It isn't an altermagnet, since a translation takes one spin's atoms to the other's, which makes the two spins' bands the same at every k-point. None of the orders that were searched is one."]}}